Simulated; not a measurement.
{"material": "amorphous Sb₄₂Se₅₈", "family": "infrared chalcogenide glasses", "design": {"base": "Se", "second": "Sb", "second_percent": 42, "third": null, "third_percent": 0, "fourth": null, "fourth_percent": 0}, "nominal_atomic_percent": {"Sb": 42.0, "Se": 58.0}, "method": "One cell of this glass, which learned potentials quenched from the melt and DFT then relaxed. One cell's values scatter about the glass's. The melts were cooled under a load, which was chosen to bring six trial glasses near their measured densities. So fast a quench leaves more disorder than a real glass has, and the composition may really crystallise or unmix. VASP then calculated the cells in r²SCAN+rVV10 at one k-point, without spin. A cell counts as relaxed if no force is over 0.15 eV/Å. A learned potential proposes how the ions follow a strain or a field, and directions in which it slides are pinned. That can leave one cell's modulus a fifth too high. The moduli are Voigt's averages, an upper bound. Neighbours are counted within 0.4 Å of the sum of their covalent radii but not across four-membered rings, and their means are over the atoms. The mean bond length averages each kind of bond's median. The formation energy is from the elements' crystals and molecules, whose runs had their own cutoff and k-meshes, with no correction. The electrons' responses are plain r²SCAN's. The spectrum is of independent electrons on a finer mesh, with the empty bands raised by HSE06's shift. Tauc's line is fitted where α is 100,000 to 400,000 per cm. The index is at 1550 nm, from that spectrum alone. The index leaves out the defects' absorption, below the Tauc gap or under 0.25 eV in r²SCAN. A nearly gapless cell's index can be a fifth from the others'.", "check_against_measurements": {"summary": "Against measurements on chalcogenide films and glasses, this method's mean error, and its root-mean-square error in a change, were: density 3% low and 4% (32 cases, and 1 with no value); Young's modulus 14% low and 20% (32 cases); index 7% high and 11% (18 cases); dielectric constant κ 4% high and 24% (8 cases, and 2 with no value); Tauc gap 22% low and 29% (27 cases). Over amorphous materials of all sorts, they were 1% high and 2% for 50 bond lengths, and 1% high and 13% for 53 coordination numbers. Between like materials the Tauc gap did no better than predicting no change. There were too few cases to judge dielectric constant κ. No formation energy or thermal conductivity was compared.", "properties": {"density": {"bar": "met", "least_change_taken_as_resolved": "10%"}, "Young's modulus": {"bar": "missed, with an error in a change of 20%, against a bar of 13% and 44% for predicting no change", "least_change_taken_as_resolved": "22%"}, "refractive index": {"bar": "missed, with an error in a change of 11%, against a bar of 3.5% and 22% for predicting no change", "least_change_taken_as_resolved": "13%"}, "mean bond length": {"bar": "missed, with an error in a change of 2.7% among films, against a bar of 2% and 22% for predicting no change", "least_change_taken_as_resolved": "4%"}, "mean coordination number": {"bar": "missed, with an error in a change of 13% (15% among films), against a bar of 10% and 69% for predicting no change", "least_change_taken_as_resolved": "17%"}}, "failed": {"Tauc gap, between like materials": "an error in a change of 29%, against a bar of 9% and 24% for predicting no change"}}, "atoms_in_the_cell": {"Sb": 42, "Se": 58}, "density_g_per_cm3": 5.272, "youngs_modulus_gpa": 18.249, "mean_coordination": 2.54, "mean_bond_length_angstrom": 2.649, "formation_energy_ev_per_atom": -0.182, "static_dielectric_constant": 26.381, "refractive_index": 3.37, "tauc_gap_ev": 1.337, "bulk_modulus_gpa": 15.817, "shear_modulus_gpa": 6.977, "electronic_dielectric_constant": 10.566, "hse06_gap_between_levels_at_gamma_ev": 1.273, "failures": [], "structure_from_the_learned_potential": {"cubic_cell_side_angstrom": 14.417, "positions_angstrom": {"Sb": [[3.375, 5.685, 10.423], [3.19, 14.407, 11.617], [3.266, 4.201, 0.592], [12.827, 10.713, 2.287], [13.392, 6.851, 3.626], [9.552, 3.78, 10.08], [14.407, 13.61, 7.15], [1.825, 11.612, 4.547], [5.779, 3.677, 7.469], [14.126, 8.438, 11.729], [9.97, 5.864, 6.759], [2.089, 10.896, 12.27], [5.709, 9.786, 5.73], [10.882, 1.246, 7.183], [13.584, 5.056, 0.026], [5.102, 9.359, 1.739], [6.962, 2.479, 2.803], [13.854, 14.413, 3.205], [6.565, 14.147, 13.218], [6.794, 13.428, 4.111], [9.147, 14.275, 10.757], [5.466, 2.654, 10.234], [8.628, 10.616, 9.247], [3.434, 1.118, 4.889], [6.445, 7.916, 12.019], [10.091, 3.16, 0.223], [12.263, 10.269, 9.492], [2.339, 5.098, 6.42], [13.65, 7.463, 7.349], [6.155, 5.634, 4.175], [11.579, 13.766, 0.277], [7.474, 6.137, 1.498], [11.313, 3.286, 3.826], [9.436, 7.994, 3.545], [13.864, 13.974, 10.807], [9.705, 9.352, 12.504], [10.085, 12.045, 6.165], [0.015, 2.708, 2.373], [4.584, 10.709, 9.325], [8.832, 11.227, 1.194], [13.29, 3.426, 10.864], [2.022, 7.565, 0.002]], "Se": [[7.744, 12.255, 7.365], [12.92, 2.418, 0.214], [11.39, 13.244, 8.179], [10.189, 9.42, 7.588], [1.867, 13.496, 2.775], [2.605, 13.385, 6.469], [2.021, 5.996, 2.074], [3.658, 9.088, 11.126], [5.267, 7.106, 0.296], [8.653, 1.663, 8.699], [3.841, 12.54, 13.322], [11.944, 7.822, 10.388], [7.104, 3.745, 0.48], [8.327, 10.298, 3.759], [6.64, 13.432, 10.685], [4.613, 7.936, 4.012], [8.098, 7.376, 5.715], [0.78, 5.545, 8.443], [0.163, 9.653, 8.381], [3.51, 9.64, 7.19], [0.771, 7.857, 5.232], [2.16, 1.954, 1.179], [5.758, 5.037, 11.343], [0.883, 0.581, 12.692], [13.195, 10.788, 11.991], [4.476, 3.741, 3.213], [10.791, 12.496, 2.517], [1.912, 12.167, 10.041], [8.806, 6.882, 12.392], [9.324, 3.629, 5.519], [12.026, 5.173, 12.35], [8.353, 1.602, 12.518], [5.725, 0.284, 2.079], [11.784, 4.169, 8.818], [6.704, 8.87, 9.196], [9.952, 12.449, 13.166], [5.833, 0.672, 5.862], [13.812, 12.318, 0.505], [11.683, 8.563, 4.724], [4.69, 1.537, 13.273], [13.0, 4.875, 5.229], [0.391, 1.065, 8.92], [10.641, 5.096, 2.08], [4.842, 11.639, 4.013], [11.849, 1.327, 11.464], [9.704, 0.174, 5.189], [13.862, 8.121, 14.382], [7.237, 10.225, 12.948], [4.459, 5.964, 7.838], [2.897, 3.178, 10.257], [1.324, 4.81, 13.007], [9.597, 1.386, 1.983], [8.138, 5.421, 8.598], [10.396, 9.216, 0.681], [3.158, 2.582, 7.093], [2.599, 9.827, 1.356], [13.582, 11.635, 4.752], [13.983, 1.184, 5.553]]}}, "structure_relaxed_by_dft": {"cubic_cell_side_angstrom": 14.508, "positions_angstrom": {"Sb": [[3.761, 5.756, 10.224], [2.996, 0.099, 11.693], [3.267, 4.138, 0.538], [12.577, 10.715, 1.577], [13.69, 7.001, 3.571], [9.787, 3.909, 10.135], [14.388, 13.429, 7.124], [1.763, 11.633, 4.702], [5.628, 3.373, 7.111], [13.797, 7.473, 11.595], [10.39, 5.93, 6.789], [1.844, 11.054, 12.553], [5.695, 9.782, 5.968], [10.989, 1.203, 7.228], [13.867, 5.253, 0.21], [5.189, 9.589, 2.199], [7.198, 2.693, 3.132], [13.739, 14.337, 3.316], [6.47, 14.337, 13.312], [7.007, 13.335, 3.604], [9.103, 14.444, 10.838], [5.461, 2.55, 10.025], [8.502, 10.844, 9.325], [3.891, 1.187, 4.292], [6.377, 7.843, 12.57], [10.255, 3.298, 0.341], [12.37, 10.144, 9.611], [2.519, 5.41, 6.32], [13.863, 7.605, 7.266], [6.607, 5.378, 4.258], [11.261, 13.981, 0.063], [7.656, 6.214, 1.625], [11.668, 3.36, 3.888], [9.749, 8.075, 3.34], [13.81, 14.03, 11.052], [9.625, 9.57, 12.717], [9.942, 12.152, 6.276], [14.499, 2.536, 2.413], [4.549, 10.725, 9.575], [8.415, 11.565, 1.591], [13.58, 3.101, 10.794], [2.319, 7.654, 0.186]], "Se": [[7.591, 12.478, 7.471], [13.044, 2.544, 0.215], [11.309, 13.243, 8.255], [9.946, 9.599, 7.631], [1.569, 13.371, 2.754], [2.457, 13.38, 6.512], [2.259, 5.927, 2.21], [3.326, 9.239, 11.341], [5.441, 7.096, 0.538], [8.739, 1.823, 8.802], [3.649, 12.788, 13.423], [11.852, 7.611, 9.764], [7.386, 3.793, 0.686], [8.378, 10.227, 3.86], [6.607, 13.528, 10.798], [4.57, 8.127, 4.265], [8.44, 7.17, 5.474], [0.947, 5.74, 8.365], [0.222, 9.693, 8.531], [3.505, 9.749, 7.37], [0.897, 8.146, 5.147], [2.186, 1.865, 1.236], [6.14, 4.902, 10.954], [0.741, 0.741, 12.861], [13.139, 9.915, 12.142], [4.679, 3.582, 3.201], [10.751, 12.597, 2.375], [1.452, 12.357, 10.343], [8.797, 6.988, 12.777], [9.786, 3.627, 5.692], [12.225, 5.688, 12.729], [8.327, 1.653, 12.649], [5.386, 0.079, 2.105], [12.039, 4.13, 8.884], [6.578, 9.052, 9.376], [9.596, 12.575, 13.198], [5.95, 0.896, 5.813], [13.451, 12.496, 14.418], [11.927, 8.744, 4.569], [4.641, 1.683, 13.145], [13.371, 5.016, 5.204], [0.086, 1.178, 9.195], [10.89, 5.177, 2.176], [4.978, 11.663, 4.142], [11.733, 1.56, 11.688], [9.691, 0.216, 5.279], [14.322, 8.15, 0.12], [7.132, 10.222, 13.262], [4.676, 6.036, 7.712], [2.957, 3.321, 10.107], [1.429, 4.835, 13.173], [9.923, 1.527, 2.14], [8.559, 5.633, 8.592], [10.783, 9.082, 0.559], [3.089, 2.833, 6.668], [2.738, 9.953, 1.432], [13.676, 11.748, 5.226], [13.936, 1.061, 5.635]]}}, "run_times": ["melt and quench on a learned NEP in LAMMPS, and an anneal on PET-MAD-S 1.6, 6 runs (100 atoms): 662 to 913 s each on 4 vCPUs (Intel Xeon).", "r²SCAN+rVV10 relaxation in VASP, 5 runs (100 atoms): 986 to 2,058 s each on 16 vCPUs (AMD EPYC, Intel Xeon).", "r²SCAN response to a field in VASP, 4 runs (100 atoms): 1,346 to 2,521 s each on 16 vCPUs (AMD EPYC, Intel Xeon).", "r²SCAN+rVV10 force constants in VASP, 4 runs (100 atoms): 414 to 685 s each on 16 vCPUs (AMD EPYC, Intel Xeon).", "r²SCAN+rVV10 elastic constants in VASP, 5 runs (100 atoms): 738 to 997 s each on 16 vCPUs (AMD EPYC, Intel Xeon).", "HSE06 levels in VASP, 4 runs (100 atoms): 168 to 626 s each on 16 vCPUs (AMD EPYC, Intel Xeon).", "r²SCAN optical spectrum in VASP, 4 runs (100 atoms): 338 to 1,038 s each on 16 vCPUs (AMD EPYC, Intel Xeon)."]}